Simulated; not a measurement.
{"formula": "La2Hf2O7", "space_group": "Fd-3m", "property": "the electronic and static permittivities, Born charges and optical vibrations at Γ", "method": {"name": "the dielectric response, starting from the crystal as relaxed in PBE", "program": "our DFT code", "run_in": "PBE", "as_run": ["Our DFT code calculated the response to a field and the vibrations at Γ by perturbation theory in PBE, for the relaxed crystal."], "by_quantity": ["birefringence: PBE, of the electrons alone, at long wavelengths; in size", "refractive index: PBE, of the electrons alone, at long wavelengths"], "in_general": "Perturbation theory gives the electronic permittivity and, except in most magnets, the Born charges. Where it can't take the ground state's functional, another stands in. Harmonic vibrations give the ions' part. Against measurements, r²SCAN's electronic permittivity was typically 5% off (HSE06's 2%), at worst 31% high or 66% low, and the top frequency 3%. Across 120 crystals, r²SCAN's static permittivity was typically 4% off below 20, and 21% above. Our DFT code gives the electrons' response and force constants. A repeat uses VASP. Our own scripts take slopes where runs give only forces or Berry phases, impose symmetry and sum rules, find the modes, and apply Gonze and Lee's formulas."}, "notes": ["Our DFT code calculated the response to a field and the vibrations at Γ by perturbation theory in PBE, for the relaxed crystal."], "structure": {"origin_choice": 2, "cell": {"a": 10.832}, "sites": [["La", "16c", 0, 0, 0], ["Hf", "16d", 0.5, 0.5, 0.5], ["O", "8a", 0.125, 0.125, 0.125], ["O", "48f", 0.4196, 0.125, 0.125]], "relaxed_in": "PBE", "starting_structure": "a calculated one from the Materials Project"}, "values": {"electronic_permittivity": 4.62, "static_permittivity": 32.0, "refractive_index": 2.15, "birefringence": 0, "lowest_optical_vibration_at_Γ_in_cm⁻¹": 40, "highest_vibration_at_Γ_without_the_longitudinal_shift_in_cm⁻¹": 728, "highest_vibration_at_Γ_with_the_longitudinal_shift_in_cm⁻¹": 728}, "notes_on_the_results": {"notes": ["Electronic permittivity ε∞, with the ions held: 4.62. Well below the gap and above the vibrations, the mean gives a refractive index of 2.150.", "Born charges in e, as means over directions: La +4.12, Hf +5.46 (principal values +4.73, +5.83 and +5.83), O1 −2.80, O2 −2.73 (principal values −3.81, −2.44 and −1.93).", "Static permittivity, with the ions free and the cell held: 32.0. Of the 27.4 that the ions add to the mean, 10.1 comes from the vibration at 273 cm⁻¹ (kinetic energy 53% O, 34% Hf and 13% La), 6.28 from that at 158 cm⁻¹ (63% Hf and 27% O) and 6.06 from that at 127 cm⁻¹ (83% La and 13% O). The lowest vibration that adds 0.1 or more is at 79 cm⁻¹ (49% La and 46% Hf), and adds 3.67. The polar vibrations' mean frequency, weighted by what each adds and taken over inverse squares, is 142 cm⁻¹.", "Optical vibrations at Γ, without the longitudinal shift, run from 40 to 728 cm⁻¹, and number 63. The lowest one's kinetic energy is 99% La, and the highest one's 100% O. With the field that a long polar wave brings, the polar vibrations reach 620 cm⁻¹ at most, so the highest frequency is still the 728 of one that isn't polar."]}, "run_times": {"this_calculation": ["Our DFT code, PBE DFPT Γ-point phonons, permittivity and Born charges with their ground state (22 atoms, 3×3×3 k-mesh, 4×4×4 k-mesh for the field's response in a reduced basis): 3.6 min on 16 vCPUs (Intel Xeon)."]}}